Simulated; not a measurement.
{"formula": "RbSi3BO8", "space_group": "C2", "property": "electric field gradients and quadrupole couplings", "method": {"name": "r²SCAN", "program": "dft", "known_error": "In our tests on 74 crystals, 83 quadrupole couplings of various elements lay typically 10% from the measured ones, and within 25% four times in five, though small ones can be far off."}, "notes": ["The gradients are for atoms at rest. Vzz is the tensor's principal value of largest size. A coupling is the size of eQVzz/h, for the isotope's tabulated quadrupole moment Q (Stone, IAEA, INDC(NDS)-0833, 2021). A site's number counts its element's sites in the structure's order.", "The remaining notes are on the crystal's structure and ground state.", "The gap in r²SCAN is typically 20 to 30% too narrow, by our tests."], "caution": "Some of these results are doubtful; see the notes after them.", "structure": {"cell": {"a": 8.672, "b": 12.394, "c": 6.905, "beta": 115.72}, "sites": [["Rb", "4c", 0.1882, 0, 0.8412], ["Si", "4c", 0.0085, 0.3219, 0.2342], ["Si", "4c", 0.0215, 0.7145, 0.2322], ["Si", "4c", 0.2305, 0.1278, 0.3432], ["B", "4c", 0.238, 0.8924, 0.3468], ["O", "2a", 0, 0.3587, 0], ["O", "2a", 0, 0.6737, 0], ["O", "4c", 0.0485, 0.1915, 0.2619], ["O", "4c", 0.0716, 0.8381, 0.2874], ["O", "4c", 0.1607, 0.6897, 0.7638], ["O", "4c", 0.1607, 0.3887, 0.4188], ["O", "4c", 0.1677, 0.6345, 0.3976], ["O", "4c", 0.1761, 0.3425, 0.7722], ["O", "4c", 0.1923, 0.0051, 0.2716]], "relaxed_in": "r²SCAN", "starting_structure": "a guess, made by putting other elements into another crystal's structure, and relaxing or resizing it with learned potentials"}, "values": {"sites": {"Rb": {"Vzz_1e21_V_per_m2": 3.85, "asymmetry": 0.91, "isotope": "87Rb", "quadrupole_coupling_size_MHz": 12.4, "highest_NQR_line_MHz": 7.01}, "Si1": {"Vzz_1e21_V_per_m2": 2.08, "asymmetry": 0.52}, "Si2": {"Vzz_1e21_V_per_m2": -2.28, "asymmetry": 0.42}, "Si3": {"Vzz_1e21_V_per_m2": -1.77, "asymmetry": 0.48}, "B": {"Vzz_1e21_V_per_m2": 0.11, "asymmetry": 0.85, "Vzz_axis": "towards a neighbouring O", "isotope": "11B", "quadrupole_coupling_size_MHz": 0.108, "highest_NQR_line_MHz": 0.06}, "O1": {"Vzz_1e21_V_per_m2": 9.65, "asymmetry": 0.17, "isotope": "17O", "quadrupole_coupling_size_MHz": 5.97, "highest_NQR_line_MHz": 1.78}, "O2": {"Vzz_1e21_V_per_m2": 8.18, "asymmetry": 0.37, "isotope": "17O", "quadrupole_coupling_size_MHz": 5.06, "highest_NQR_line_MHz": 1.48}, "O3": {"Vzz_1e21_V_per_m2": 8.05, "asymmetry": 0.37, "isotope": "17O", "quadrupole_coupling_size_MHz": 4.98, "highest_NQR_line_MHz": 1.46}, "O4": {"Vzz_1e21_V_per_m2": 9.26, "asymmetry": 0.34, "isotope": "17O", "quadrupole_coupling_size_MHz": 5.73, "highest_NQR_line_MHz": 1.68}, "O5": {"Vzz_1e21_V_per_m2": 8.96, "asymmetry": 0.12, "isotope": "17O", "quadrupole_coupling_size_MHz": 5.55, "highest_NQR_line_MHz": 1.66}, "O6": {"Vzz_1e21_V_per_m2": 10.4, "asymmetry": 0.22, "isotope": "17O", "quadrupole_coupling_size_MHz": 6.46, "highest_NQR_line_MHz": 1.92}, "O7": {"Vzz_1e21_V_per_m2": 7.77, "asymmetry": 0.36, "isotope": "17O", "quadrupole_coupling_size_MHz": 4.81, "highest_NQR_line_MHz": 1.41}, "O8": {"Vzz_1e21_V_per_m2": 10.2, "asymmetry": 0.15, "isotope": "17O", "quadrupole_coupling_size_MHz": 6.3, "highest_NQR_line_MHz": 1.88}, "O9": {"Vzz_1e21_V_per_m2": 9.89, "asymmetry": 0.1, "isotope": "17O", "quadrupole_coupling_size_MHz": 6.12, "highest_NQR_line_MHz": 1.83}}}, "ground_state": {"method": "r²SCAN", "program": "dft", "energy_above_hull_meV_per_atom": 1, "magnetic_order": "none"}, "notes_on_the_results": {"notes": ["By Löwdin's projections, B's p orbital along the axis of Vzz holds 0.58 electrons, and the two across it 0.58 each on average. These counts move charge from anions to cations, so they compare only between sites with like neighbours, and to about 0.03 electron. In our tests an imbalance of under 0.2 electron followed the gradient poorly.", "Where the asymmetry is near 1, Vzz's sign and axis say little."]}, "run_times": {"this_property": ["r²SCAN single point with electric field gradients (26 atoms, 120 k-points): 17 s on 16 vCPUs (Intel Xeon).", "r²SCAN single point (26 atoms, 120 k-points): 20 s on 16 vCPUs (Intel Xeon).", "Together these used 9.9 vCPU-minutes."]}}